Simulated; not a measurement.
{"formula": "Li6FeBr8", "space_group": "I4/mmm", "property": "electric field gradients and quadrupole couplings", "method": {"name": "r²SCAN+U (U = 2.5 eV on Fe)", "program": "dft", "known_error": "In our tests on 74 crystals, none a known magnet or with a U, 83 quadrupole couplings lay typically 10% from the measured ones, but small ones can be far off, and in four salts with nearly degenerate d orbitals Fe's Mössbauer splittings were mostly 1.6 to 3 times too large."}, "notes": ["The gradients are for atoms at rest. Vzz is the tensor's principal value of largest size. A coupling is the size of eQVzz/h, for the isotope's tabulated quadrupole moment Q (Stone, IAEA, INDC(NDS)-0833, 2021). A site's number counts its element's sites in the structure's order.", "The gradients are those of the magnetic state, whose order, uneven filling of the orbitals or slight distortion can give a site a gradient or an asymmetry that the structure's symmetry forbids. Where it makes a site's atoms differ, the largest is given. An NQR line leaves out the hyperfine field of that order, which would split it.", "The remaining notes are on the crystal's structure and ground state.", "In our tests on five chlorides and bromides, the gap in r²SCAN with a U was up to 1.5 eV too narrow.", "r²SCAN+U can choose the wrong magnetic order, or give one to a crystal that really has none.", "With a U, an order of the d orbitals can distort a crystal far more than it really does."], "caution": "Some of these results are doubtful; see the notes after them.", "values": {"sites": {"Li1": {"Vzz_1e21_V_per_m2": 0.0}, "Li2": {"Vzz_1e21_V_per_m2": 0.007, "asymmetry": 0.86, "isotope": "7Li", "quadrupole_coupling_size_MHz": 0.0065, "highest_NQR_line_MHz": 0.0036}, "Fe": {"Vzz_1e21_V_per_m2": 20.3, "asymmetry": 0.05}, "Br1": {"Vzz_1e21_V_per_m2": -0.27, "asymmetry": 0.35, "Vzz_axis": "at right angles to c", "isotope": "79Br", "quadrupole_coupling_size_MHz": 2.03, "highest_NQR_line_MHz": 1.03}, "Br2": {"Vzz_1e21_V_per_m2": 4.36, "asymmetry": 0.39, "Vzz_axis": "along c (towards a neighbouring Fe)", "isotope": "79Br", "quadrupole_coupling_size_MHz": 32.6, "highest_NQR_line_MHz": 16.7}, "Br3": {"Vzz_1e21_V_per_m2": 5.6, "asymmetry": 0.18, "Vzz_axis": "at right angles to c (towards a neighbouring Fe)", "isotope": "79Br", "quadrupole_coupling_size_MHz": 41.8, "highest_NQR_line_MHz": 21.0}}}, "structure": {"cell": {"a": 7.739, "c": 10.989}, "sites": [["Li", "4c", 0, 0.5, 0], ["Li", "8f", 0.25, 0.25, 0.25], ["Fe", "2a", 0, 0, 0], ["Br", "4d", 0, 0.5, 0.25], ["Br", "4e", 0, 0, 0.243], ["Br", "8h", 0.2417, 0.2417, 0]], "relaxed_in": "r²SCAN+U (U = 2.5 eV on Fe)", "starting_structure": "a calculated one, made by putting other elements into a structure from the Materials Project or the Crystallography Open Database and relaxing it with the learned potential PET-OMat"}, "ground_state": {"method": "r²SCAN+U", "program": "dft", "energy_above_hull_meV_per_atom": 5, "magnetic_order": "antiferromagnetic"}, "notes_on_the_results": {"notes": ["By Löwdin's projections, Br1's p orbital along the axis of Vzz holds 1.91 electrons, and the two across it 1.91 each on average; Br2's p orbital along the axis of Vzz holds 1.86 electrons, and the two across it 1.91 each on average; Br3's p orbital along the axis of Vzz holds 1.85 electrons, and the two across it 1.91 each on average. These counts move charge from anions to cations, so they compare only between sites with like neighbours, and to about 0.03 electron. In our tests an imbalance of under 0.2 electron followed the gradient poorly.", "At Li1, Vzz is under 0.005 in size, and is counted as zero.", "Where the asymmetry is near 1, Vzz's sign and axis say little.", "The remaining notes are on the crystal's structure and ground state.", "The crystal's structure is within 0.1 Å of space group Fm-3m.", "The crystal's relaxation began in space group Fm-3m with 15 atoms in the primitive cell, and didn't keep that symmetry.", "The spins lie 7.7 Å or more apart and hardly couple, so they would be paramagnetic at all but the lowest temperatures.", "The electrons with a U may settle in several states, and this is the lowest that a search found in this cell."]}, "run_times": {"this_property": ["r²SCAN+U single point with electric field gradients (30 atoms, 64 k-points, spin-polarised): 42 s on 16 vCPUs (Intel Xeon).", "r²SCAN+U single point (30 atoms, 64 k-points, spin-polarised): 55 s on 16 vCPUs (Intel Xeon).", "Together these used 26 vCPU-minutes."]}}